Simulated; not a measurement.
{"formula": "La3MgCu2", "space_group": "P4/mmm", "property": "electric field gradients and quadrupole couplings", "method": {"name": "r²SCAN", "program": "dft", "known_error": "In our tests on 74 crystals, 83 quadrupole couplings of various elements lay typically 10% from the measured ones, and within 25% four times in five, though small ones can be far off."}, "notes": ["The gradients are for atoms at rest. Vzz is the tensor's principal value of largest size. A coupling is the size of eQVzz/h, for the isotope's tabulated quadrupole moment Q (Stone, IAEA, INDC(NDS)-0833, 2021). A site's number counts its element's sites in the structure's order."], "caution": "Some of these results are doubtful; see the notes after them.", "values": {"sites": {"La1": {"Vzz_1e21_V_per_m2": 1.81, "asymmetry": 0.0, "isotope": "139La", "quadrupole_coupling_size_MHz": 9.03, "highest_NQR_line_MHz": 1.93}, "La2": {"Vzz_1e21_V_per_m2": -2.55, "asymmetry": 0.0, "isotope": "139La", "quadrupole_coupling_size_MHz": 12.7, "highest_NQR_line_MHz": 2.72}, "Mg": {"Vzz_1e21_V_per_m2": -0.05, "asymmetry": 0.0, "isotope": "25Mg", "quadrupole_coupling_size_MHz": 0.221, "highest_NQR_line_MHz": 0.066}, "Cu": {"Vzz_1e21_V_per_m2": -0.26, "asymmetry": 0.0, "Vzz_axis": "along c", "isotope": "63Cu", "quadrupole_coupling_size_MHz": 1.37, "highest_NQR_line_MHz": 0.687}}}, "structure": {"cell": {"a": 3.681, "c": 11.807}, "sites": [["La", "1a", 0, 0, 0], ["La", "2g", 0, 0, 0.3006], ["Mg", "1d", 0.5, 0.5, 0.5], ["Cu", "2h", 0.5, 0.5, 0.1578]], "relaxed_in": "r²SCAN", "starting_structure": "a calculated one from the Alexandria database"}, "ground_state": {"method": "r²SCAN", "program": "dft", "energy_above_hull_meV_per_atom": 42, "magnetic_order": "none"}, "notes_on_the_results": {"notes": ["At Cu, a coarser mesh of k-points changes the gradient by 17%.", "By Löwdin's projections, Cu's d orbitals hold 9.69 electrons, and dxy + dx²−y² − (dxz + dyz)/2 − dz² is −0.01, with z along the axis of Vzz. These counts move charge from anions to cations, so they compare only between sites with like neighbours, and to about 0.03 electron. A positive imbalance makes Vzz more positive, but uneven p orbitals, which aren't counted, often outweigh it.", "At La1, La2 and Mg, a coarser mesh of k-points may change the gradient by up to a quarter, or by 0.04 × 10²¹ V/m² where it is small."]}, "run_times": {"this_property": ["r²SCAN single point with electric field gradients (6 atoms, 2,420 k-points): 14 s on 16 vCPUs (AMD EPYC).", "r²SCAN single point with electric field gradients (6 atoms, 1,152 k-points): 23 s on 4 vCPUs (AMD EPYC).", "r²SCAN single point (6 atoms, 588 k-points): 19 s on 4 vCPUs (AMD EPYC).", "Together these used 6.5 vCPU-minutes."]}}